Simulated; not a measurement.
{"formula": "MgFeSn4", "space_group": "I4/mcm", "property": "magnetic ordering temperature, exchange couplings and magnons", "method": {"name": "r²SCAN linear response, with a classical Monte Carlo", "program": "The DFT code and UppASD 6.0.2"}, "notes": ["The spins are turned slightly, with all the electrons free to relax, and the energy is mapped on E = −Σ J e·e over pairs of unit vectors, so a positive J favours parallel spins.", "The Curie–Weiss temperature is much rougher than an ordering temperature, and can have the wrong sign where couplings compete.", "A coupling's neighbours are the number of such pairs that an atom of its first site has, on average.", "The values leave out spin–orbit coupling.", "The remaining notes are on the crystal's structure and ground state.", "r²SCAN puts the magnetic metals Cr, Fe and Co too low in energy beside many of their compounds, so one that has been made can seem unstable, most of all where that element is among its competing phases. r²SCAN puts grey tin, the reference for Sn, about 0.1 eV per atom too far below white tin, the metal (against the real difference in Mehl et al., arXiv:2010.07168). So a metal's formation energy can be about 0.1 eV too high for each Sn atom, as our fit to measured intermetallics also finds, with a wide scatter. That changes its energy above the hull only where elemental Sn is a competing phase.", "r²SCAN can give a metal moments that are too large, or that the real one lacks, and can choose the wrong order."], "caution": "Some of these results are doubtful; see the notes after them.", "values": {"neel_temperature_K": 710, "mean_field_temperature_K": 780, "curie_weiss_temperature_K": -595, "model_keeps_the_order": true, "magnon_bandwidth_meV": 265, "fastest_magnon_speed_km_per_s": 170, "mean_spins_with_what_they_induce_μB": {"Fe": 1.73}, "chief_couplings": [{"pair": "Fe–Fe", "distance_Å": 4.8, "neighbours": 4, "spins": "opposed", "J_meV": -16.2}, {"pair": "Fe–Fe", "distance_Å": 5.77, "neighbours": 2, "spins": "opposed", "J_meV": -5.3}, {"pair": "Fe–Fe", "distance_Å": 6.78, "neighbours": 4, "spins": "parallel", "J_meV": 6.0}, {"pair": "Fe–Fe", "distance_Å": 8.91, "neighbours": 8, "spins": "opposed", "J_meV": -3.7}, {"pair": "Fe–Fe", "distance_Å": 10.72, "neighbours": 8, "spins": "opposed", "J_meV": -4.4}, {"pair": "Fe–Fe", "distance_Å": 12.51, "neighbours": 8, "spins": "opposed", "J_meV": -2.3}]}, "structure": {"cell": {"a": 6.782, "c": 11.55}, "sites": [["Mg", "4c", 0, 0, 0], ["Fe", "4a", 0, 0, 0.25], ["Sn", "16l", 0.1578, 0.6578, 0.1408]], "relaxed_in": "r²SCAN", "starting_structure": "a calculated one, made by putting other elements into a structure from the Materials Project or the Crystallography Open Database and relaxing it with the learned potential PET-OMat"}, "ground_state": {"method": "r²SCAN", "program": "dft", "energy_above_hull_meV_per_atom": 141, "magnetic_order": "antiferromagnetic"}, "notes_on_the_results": {"notes": ["In this calculation it is a metal.", "All of one atom's couplings add up to: Fe +202 meV. In such a sum each counts as positive where it favours this order. The model fades them out between 12 and 24 Å, and each sum is of the faded ones, though the chief couplings are given whole. In the model, parallel spins lie 178 meV per spin above this order, with the structure held.", "In the model this order is stable against every small turn, so no spiral, canting or other order lies lower.", "The magnons are from linear spin-wave theory without anisotropy. The higher magnons would be broadened by the electrons' spin flips.", "The response is on a k-mesh of 432 points, with a smearing of 0.1 eV.", "A metal's distant couplings converge slowly. In our test on 142 metals of up to 16 atoms, by the force theorem, a k-mesh 1.5 times as fine, with the couplings faded out by 36 Å, changed the mean-field temperature by a median 1%. It changed those stiffnesses and magnon speeds that we would give as values by a median 3%, and one in ten by over 14%, and it reversed the order's stability against small turns in 9 of the metals."]}, "run_times": {"this_property": ["r²SCAN single point (12 atoms, 75 k-points, spin-polarised, light settings): 16 s on 4 vCPUs (AMD EPYC).", "r²SCAN single point with exchange couplings (12 atoms, 432 k-points, spin-polarised): 6.6 min on 16 vCPUs (Intel Xeon).", "UppASD, classical Heisenberg Monte Carlo temperature scan with the model's ground state and spin waves (2 spins and 424 couplings per cell, supercells of some thousands of spins): 4.2 min on 2 vCPUs (AMD EPYC).", "Together these used 1.9 vCPU-hours."]}}